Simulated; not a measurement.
{"fragment": "AlHF2", "formula": "AlHF2", "face": "Mo(110)", "about": "Part of a network of reactions for the thermal atomic layer deposition of Mo on itself. The slab was cut from the crystal at rev-vdW-DF2's lattice (a = 3.149 Å), and is 6.7 Å thick, with its lowest 50% of atoms held. In rev-vdW-DF2's tests of this slab with Cl, CO and an adatom, a finer k-mesh than the energies' moved an energy of adsorption by up to 0.03 eV (1.5%), a wider cell (where the site was the same) by 0.02 eV (0.8%), and more held layers by 0.02 eV (0.9%), where the percentages are of those energies' mean size. ", "method": "Plane-wave PAW DFT. rev-vdW-DF2 made the structures and vibrations, from starts that learned potentials proposed, and r²SCAN+rVV10, optB88-vdW and RPBE are single points on those structures. optB88-vdW is close kin to rev-vdW-DF2, so their agreement shows little, and RPBE has no dispersion, so it binds large fragments too weakly. A star marks what is adsorbed. Each fragment is alone in its cell on a clean face, where a film that grows is crowded and rough. Energies are electronic, with no zero-point energy unless they say so. The slab is Mo64, with its lowest 32 atoms held, in a cell of 1.12 nm² by 22.5 Å, with a dipole correction. Its k-mesh is 2×2 shifted for structures and 3×3 for energies, which are extrapolated from a Gaussian smearing of 0.2 eV. Each energy had a search for lower electronic states. rev-vdW-DF2's also tested for a magnet, and the other methods have spin only where it found one. Free molecules and solids were relaxed in rev-vdW-DF2 too, in cells and meshes of their own, and each method has one cutoff for them and the slab. Atoms count as bonded within 1.22 times the sum of their covalent radii plus 0.1 Å, and hollows of different stacking aren't told apart. Wavenumbers are with the slab held still, so by the reduced mass the stretch of a bond to one of its atoms is too low, by up to about half where that atom is much the lighter.", "search": "The learned potential PET-MAD relaxed 112 starts, which were made by docking it at random sites. It then tried 64 changes to the lowest. Another learned potential relaxed 144 more starts. DFT relaxed 2 of the proposed structures.", "known_errors": ["Against 9 binding energies of H, O and small molecules on Ru, Rh and Ir, derived from measurements, the mean absolute error was 0.33 eV (29% of the mean size) in rev-vdW-DF2, 0.49 (43%) in r²SCAN+rVV10, 0.33 (29%) in optB88-vdW and 0.29 (25%) in RPBE. In rev-vdW-DF2, all of them were too strong. RPBE's error is mostly that of NH₃ and two alkanes, which it binds too weakly or not at all. In rev-vdW-DF2, 7 differences between them of over 0.2 eV (0.61 on average) were 25% off, and 100% had the right sign. So rev-vdW-DF2 missed our pass mark (0.2 eV and 25%, with differences under 50% off and 85% right in sign). Trends between faces are barely tested. No measured case had a halogen, a precursor or a large ligand, or was on Mo or a compound.", "In all 26 whole reactions that were checked against tabulated enthalpies (of metal halides, carbonyls and RuO₄), all four methods put the way from the gaseous precursor to the film too far uphill, by a mean 1.6 to 1.9 eV a molecule (47% to 57% of the mean size). Their spread doesn't show this error, and how it's shared among the steps is unknown.", "A random 75 early fragments were searched again, about three times as hard and from another seed. In rev-vdW-DF2 that found a state over 0.1 eV lower (3% of a mean formation energy) in 6 of them, by at most 0.8 eV. The larger ones among them had had about 50 to 65 starts on PET-MAD, where later ones have 112."], "first_starts_that_became_something_else_on_PET-MAD": {"AlF2* + H*": 86}, "adsorption_energy_eV": {"reaction": "AlHF2(g) → AlHF2*", "rev-vdW-DF2": -2.43, "r²SCAN+rVV10": -2.8, "optB88-vdW": -2.39, "RPBE": -1.88, "range": "0.92 eV, 39% of their mean size (0.41 eV without RPBE)", "signs": "agree"}, "formation_energy_eV": {"reaction": "Al(solid) + 2 HF(g) → AlHF2* + 0.5 H2(g)", "rev-vdW-DF2": -4.64, "r²SCAN+rVV10": -4.97, "optB88-vdW": -4.88, "RPBE": -3.96, "range": "1.01 eV, 22% of their mean size (0.33 eV without RPBE)", "signs": "agree"}, "desorption": {"about": "Whole, by detailed balance with an ideal gas, assuming that every collision sticks with no barrier, on 15 sites a nm². It may react sooner. The adsorbate's atoms vibrate harmonically on a rigid slab, with imaginary modes and those under 50 cm⁻¹ raised to that, which understates the entropy of what is loosely bound.", "°C": [200, 300, 400], "rev-vdW-DF2_zero_point_change_on_adsorbing_eV": -0.0, "free_energy_of_adsorption_at_10_Pa_eV": {"rev-vdW-DF2": [-1.21, -0.96, -0.72], "r²SCAN+rVV10": [-1.58, -1.33, -1.09], "optB88-vdW": [-1.17, -0.92, -0.68], "RPBE": [-0.66, -0.41, -0.17]}, "log10_rate_constant_per_s": {"rev-vdW-DF2": [-8.9, -4.5, -1.5], "r²SCAN+rVV10": [-12.8, -7.8, -4.2], "optB88-vdW": [-8.4, -4.1, -1.1], "RPBE": [-3.0, 0.4, 2.7], "range": [9.8, 8.2, 6.9], "range_without_RPBE": [4.4, 3.7, 3.1]}}, "in_rev-vdW-DF2": {"bonded": "Al to 3 Mo; F to 1 Mo; H to 2 Mo", "bonds_to_the_slab_Å": {"Al1–Mo(s)": [2.67, 2.81, 2.91], "F2–Mo(s)": [2.26], "H4–Mo(s)": [1.86, 2.12]}, "own_bonds_Å": {"Al1–F2": 1.76, "Al1–F3": 1.66}, "bader_charge_e": -0.51, "bader_charges_e": {"Al1": 1.76, "F2": -0.86, "F3": -0.87, "H4": -0.54}, "work_function_eV": {"clean": 4.84, "with_it": 5.41}, "d_band_centre_of_the_bonded_atoms_when_clean_eV": -0.21, "largest_move_of_a_slab_atom_Å": 0.07, "wavenumbers_cm-1": "62 78 101 143 164 208 310 472 570 622 818 1387", "poses_and_their_eV_above_it_on_the_structures_mesh": [["Al to 3 Mo; F to 1 Mo; H to 2 Mo", 0.0], ["Al to 3 Mo; F to 1 Mo; H to 1 Mo", 0.16]], "structure_Å": "Al1 0.00 0.00 2.27; F2 -1.55 -0.84 2.29; F3 0.50 0.25 3.83; H4 -0.85 1.71 1.46; Mo(s) -1.48 -1.17 0.05; Mo(s) 0.34 1.44 0.05; Mo(s) 1.28 -1.11 0.02; Mo(s) -2.40 1.52 0.02"}, "notes_on_the_results": {"doubts": ["It is 0.16 eV higher in rev-vdW-DF2 in the lowest pose found with no bond past the usual limit."]}, "run_times": ["a search for a fragment's poses with the learned potential PET-MAD (68 atoms): 414 s on 16 vCPUs (AMD EPYC).", "relaxations with a learned potential, and not DFT (68 atoms): 21 s on one shared H100.", "rev-vdW-DF2 relaxation of a slab, 3 runs (64 to 68 atoms): 29 to 196 s each on 16 vCPUs (AMD EPYC, Intel Xeon).", "rev-vdW-DF2 single point on a slab, with a search for lower electronic states, 3 runs (64 to 68 atoms): 19 to 242 s each on 16 vCPUs (AMD EPYC).", "r²SCAN+rVV10 single point on a slab, with a search for lower electronic states, 2 runs (64 to 68 atoms): 112 to 123 s each on 16 vCPUs (AMD EPYC).", "optB88-vdW single point on a slab, with a search for lower electronic states, 2 runs (64 to 68 atoms): 37 to 54 s each on 16 vCPUs (AMD EPYC).", "RPBE single point on a slab, with a search for lower electronic states, 2 runs (64 to 68 atoms): 32 to 79 s each on 16 vCPUs (AMD EPYC, Intel Xeon).", "rev-vdW-DF2 force constants of an adsorbate by finite differences in the DFT code (68 atoms): 579 s on 16 vCPUs (Intel Xeon)."]}